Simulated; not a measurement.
{"formula": "K2Cu3Zn(PO4)3F", "space_group": "P2_1/m", "property": "altermagnetism and spin splitting", "method": {"name": "r²SCAN+U (U = 3 eV on Cu)", "program": "dft", "known_error": "Its classing of a given order agreed with a second analysis for all 137 antiferromagnets in our tests, and r²SCAN overstated the largest splitting by 40% in the one metal that we set against photoemission (Yang et al., arXiv:2405.12575)."}, "notes": ["These values belong to the calculated collinear order, which may well not be the real one, and another order would have others.", "The remaining notes are on the crystal's structure and ground state.", "In our tests on ten oxides and oxychlorides of divalent Cu, the gap in r²SCAN with a U missed measured ones by 0.4 eV on average, and was from 1.0 too narrow to 0.4 too wide.", "r²SCAN+U can choose the wrong magnetic order, or give one to a crystal that really has none."], "caution": "Some of these results are doubtful; see the notes after them.", "structure": {"cell": {"a": 4.893, "b": 14.351, "c": 7.878, "beta": 90.09}, "sites": [["K", "2a", 0, 0, 0], ["K", "2e", 0.0518, 0.25, 0.3604], ["Cu", "2c", 0, 0, 0.5], ["Cu", "4f", 0.4377, 0.6382, 0.3546], ["Zn", "2e", 0.5334, 0.25, 0.045], ["P", "2e", 0.0281, 0.25, 0.817], ["P", "4f", 0.4964, 0.5664, 0.7071], ["O", "2e", 0.3474, 0.25, 0.8236], ["O", "2e", 0.921, 0.25, 1.0008], ["O", "4f", 0.0616, 0.6617, 0.2787], ["O", "4f", 0.1917, 0.5771, 0.6607], ["O", "4f", 0.3308, 0.0786, 0.46], ["O", "4f", 0.4169, 0.1401, 0.1652], ["O", "4f", 0.4454, 0.5299, 0.2159], ["F", "2e", 0.5582, 0.25, 0.5076]], "relaxed_in": "r²SCAN+U (U = 3 eV on Cu)", "starting_structure": "a measured one from the Crystallography Open Database"}, "values": {"is_altermagnet": true, "largest_spin_moment_within_a_sphere_μB": 0.74, "wave_type": "d", "mean_splitting_in_the_top_1_eV_of_filled_states_eV": 0.01, "mean_splitting_in_the_bottom_1_eV_of_empty_states_eV": 0.008, "largest_splitting_in_those_filled_states_eV": 0.066, "is_clearly_below_other_sorts_of_order": false, "best_other_order_less_best_altermagnet_meV_per_magnetic_atom": 0.0}, "ground_state": {"method": "r²SCAN+U", "program": "dft", "energy_above_hull_meV_per_atom": 0, "magnetic_order": "antiferromagnetic"}, "notes_on_the_results": {"notes": ["In the calculated order, spins are opposed in all of the Cu1–Cu2 pairs at 3.14 Å and in all of the Cu2–Cu2 pairs at 3.21 Å. An element's sites are numbered as they come in the structure. The real crystal's pattern can be another.", "It is an altermagnet, of d-wave type. No translation or inversion takes one spin's atoms to the other's, but a twofold screw rotation does. So the two spins' bands are split, with a sign that changes across two surfaces through Γ. Of the orders that were searched, the best that isn't an altermagnet lies within 0.5 meV per Cu of it, which is too close to rank. That compares the best order of each sort on the structure and k-points of the search's rougher runs, and so leaves out what each gains by relaxing. The two oppose about the same shares of the near pairs of spins, so a list of orders by those shares may show them as one. An order that alternates from cell to cell is no altermagnet. For each of the 7 distinct ways to double the cell, the one that is most like this order was also run, with no atom moved from this order's own relaxed structure. The lowest of those, which alternates across the (001) planes, lies within 0.5 meV per Cu of it, which is too close to rank. The energy that is given for the best other order counts the lowest of the doubled cells too.", "The splittings leave out spin–orbit coupling, and are between each band and the same band of the other spin at its k-point. A mean splitting is over a mesh of 251 k-points that is skewed to keep off the planes where symmetry allows no splitting. The largest splitting found in the top 1 eV of the filled states is 0.066 eV, between −0.73 and −0.66 eV from the valence top, at a point near k = (0.43, 0.23, 0.25). Bands are paired in order of energy, which understates a splitting where they cross. Here k is in the reciprocal axes of the conventional cell."]}, "run_times": {"this_property": ["r²SCAN+U single point with band energies (44 atoms, 72 k-points, bands at 125 k-points, spin-polarised): 2.4 min on 16 vCPUs (AMD EPYC).", "r²SCAN+U single point, 8 runs (spin-polarised): from 44 s (44 atoms, 48 k-points) to 96 s (88 atoms, 24 k-points) on 16 vCPUs (AMD EPYC), summing to 10 min.", "Together these used 3.4 vCPU-hours."]}}